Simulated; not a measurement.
{"formula": "SrAl2Si2", "space_group": "Pnma", "property": "electric field gradients and quadrupole couplings", "method": {"name": "r²SCAN", "program": "dft", "known_error": "In our tests on 74 crystals, 83 quadrupole couplings of various elements lay typically 10% from the measured ones, and within 25% four times in five, though small ones can be far off."}, "notes": ["The gradients are for atoms at rest. Vzz is the tensor's principal value of largest size. A coupling is the size of eQVzz/h, for the isotope's tabulated quadrupole moment Q (Stone, IAEA, INDC(NDS)-0833, 2021). A site's number counts its element's sites in the structure's order."], "caution": "Some of these results are doubtful; see the notes after them.", "structure": {"cell": {"a": 10.018, "b": 4.133, "c": 10.744}, "sites": [["Sr", "4c", 0.2498, 0.25, 0.1801], ["Al", "4c", 0.404, 0.25, 0.453], ["Al", "4c", 0.4564, 0.25, 0.8877], ["Si", "4c", 0.0219, 0.25, 0.8376], ["Si", "4c", 0.1543, 0.25, 0.4636]], "relaxed_in": "r²SCAN", "starting_structure": "a guess, made by putting other elements into another crystal's structure, and relaxing or resizing it with learned potentials"}, "values": {"sites": {"Sr": {"Vzz_1e21_V_per_m2": -2.35, "asymmetry": 0.68, "isotope": "87Sr", "quadrupole_coupling_size_MHz": 17.3, "highest_NQR_line_MHz": 2.78}, "Al1": {"Vzz_1e21_V_per_m2": -0.47, "asymmetry": 0.12, "Vzz_axis": "at 56° to its shortest bond (to Si)", "isotope": "27Al", "quadrupole_coupling_size_MHz": 1.68, "highest_NQR_line_MHz": 0.501}, "Al2": {"Vzz_1e21_V_per_m2": 0.94, "asymmetry": 0.98, "isotope": "27Al", "quadrupole_coupling_size_MHz": 3.34, "highest_NQR_line_MHz": 0.887}, "Si1": {"Vzz_1e21_V_per_m2": -0.42, "asymmetry": 0.85}, "Si2": {"Vzz_1e21_V_per_m2": -0.64, "asymmetry": 0.61}}}, "ground_state": {"method": "r²SCAN", "program": "dft", "energy_above_hull_meV_per_atom": 31, "magnetic_order": "none"}, "notes_on_the_results": {"notes": ["By Löwdin's projections, Al1's p orbital along the axis of Vzz holds 0.72 electrons, and the two across it 0.65 each on average; Al2's p orbital along the axis of Vzz holds 0.63 electrons, and the two across it 0.67 each on average. These counts move charge from anions to cations, so they compare only between sites with like neighbours, and to about 0.03 electron. In our tests an imbalance of under 0.2 electron followed the gradient poorly.", "At Sr, Si1 and Si2, a coarser mesh of k-points may change the gradient by up to a quarter, or by 0.04 × 10²¹ V/m² where it is small.", "Where the asymmetry is near 1, Vzz's sign and axis say little.", "The remaining notes are on the crystal's structure and ground state.", "The crystal lies 31 meV per atom above another structure of this formula, one from the Materials Project in space group P-3m1.", "The ground state's bands, in r²SCAN, touch or overlap only slightly, and that functional can close a real gap."]}, "run_times": {"this_property": ["r²SCAN single point with electric field gradients, 2 runs (20 atoms): 8 s (440 k-points) and 8 s (216 k-points) on 16 vCPUs (AMD EPYC).", "r²SCAN single point (20 atoms, 216 k-points): 12 s on 16 vCPUs (AMD EPYC).", "Together these used 7.5 vCPU-minutes."]}}